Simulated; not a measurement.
{"formula": "CoRh2Pt6", "space_group": "C2/m", "property": "magnetic ground state among collinear orders", "method": {"name": "r²SCAN", "program": "dft", "known_error": "On metals of V to Ni other than oxides and halides in our tests, it told rightly whether a magnet has a net moment or is an antiferromagnet in 82 of 96, made strong magnets' net moments 14% too large on average, and gave moments to 13 of 22 that have no magnetic order. Its competing phases and elements may have used any of our builds. Put on one zero, their energies agreed within 0.13 meV per atom in nine of ten, but about one magnetic run in fifty ended in another state."}, "notes": ["The moments are spins alone, and a site's is that within a sphere whose radius is about 0.4 of its atom's shortest bond.", "A label such as Pt1 counts that element's sites, in the structure's order.", "The values with spin–orbit coupling rest on a further run, with no atom moved and the spins started along c. All the others leave it out.", "r²SCAN puts the magnetic metals Cr, Fe and Co too low in energy beside many of their compounds, so one that has been made can seem unstable, most of all where that element is among its competing phases.", "Plain r²SCAN's moments in the antiferromagnetic metals that we tested were about right where the measured ones are large, but 1 to 2 μB too high where those are about 2 μB or less. Plain r²SCAN also gives moments, small or large, to many metals that have no magnetic order.", "The magnetic orders were compared without spin–orbit coupling, which is strong on Rh, and can change which is lowest."], "caution": "Some of these results are doubtful; see the notes after them.", "values": {"magnetic_order": "antiferromagnetic", "kind_of_order_is_decided_in_this_method": true, "net_moment_μB_per_formula_unit": 0.0, "site_moments_μB": {"Co": [2.3, -2.3], "Rh": [0.99, -0.99], "Pt1": [0.27, -0.27], "Pt2": [0.21, -0.21], "Pt3": [0.27, -0.27]}, "with_spin_orbit": {"sizes_of_spin_moments_μB": {"Co": 2.28, "Rh": 0.89, "Pt": 0.22}}, "without_it_on_the_same_k_points": {"sizes_of_spin_moments_μB": {"Co": 2.3, "Rh": 0.97, "Pt": 0.26}}, "list_of_orders": [{"order": "the ground state's order (spins opposed in none of the Co–Co pairs at 2.74 Å, none of the Rh–Rh pairs at 2.79 Å and all of the Co–Rh pairs at 6.74 Å)", "energy_meV_per_magnetic_atom": -33}, {"order": "parallel spins", "energy_meV_per_magnetic_atom": 0}, {"order": "spins opposed in none of the Co–Co pairs at 2.74 Å, all of the Rh–Rh pairs at 2.79 Å and none of the Co–Rh pairs at 6.74 Å (0.5 μB on Rh)", "energy_meV_per_magnetic_atom": 62}]}, "structure": {"cell": {"a": 14.293, "b": 2.744, "c": 8.257, "beta": 125.4}, "sites": [["Co", "2a", 0, 0, 0], ["Rh", "4i", 0.3349, 0, 0.6712], ["Pt", "4i", 0.0027, 0, 0.3273], ["Pt", "4i", 0.3317, 0, 0.3342], ["Pt", "4i", 0.3391, 0, 0.9973]], "relaxed_in": "r²SCAN", "starting_structure": "a calculated one from the Alexandria database"}, "ground_state": {"method": "r²SCAN", "program": "dft", "energy_above_hull_meV_per_atom": 26}, "notes_on_the_results": {"notes": ["By their coarse meshes of k-points, the list's energies can be several meV off.", "The crystal lies 26 meV per atom above another structure of this formula, one built by analogy with a form of Fe₂CoPt₆, in space group Fmmm.", "Spins are parallel out to 5.49 Å, and opposed in half of the Co–Co pairs at 7.27 Å and in half at 8.24 Å.", "This is the lowest state found from 14 collinear starts. The list's distances and energies, per Co, are from rougher runs with fewer k-points, on the structure relaxed from parallel spins. With the two compared states relaxed and with the full k-points, this state lies 49 meV per Co below parallel spins. The list leaves out further states, from +67 up."]}}